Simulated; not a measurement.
{"step": "Ru(cymene)(chd)* → Ru(cyclo[C(CH(CH3)2)CHCHC(CH2)CHCH])(chd)* + H*", "covered_by": "H*, 8 in the cell, or 5.0 a nm²", "abbreviations": {"cymene": "p-cymene, C10H14", "chd": "1,3-cyclohexadiene, C6H8"}, "face": "Ru(0001)", "about": "Part of a network of reactions for the thermal atomic layer deposition of Ru on itself. The slab was cut from the crystal at rev-vdW-DF2's lattice (a = 2.711, c = 4.276 Å), and is 6.4 Å thick, with its lowest 50% of atoms held. In rev-vdW-DF2's tests of this slab with Cl, CO and an adatom, a finer k-mesh than the energies' moved an energy of adsorption by up to 0.01 eV (0.5%), a wider cell (where the site was the same) by 0.01 eV (0.6%), and more held layers by 0.07 eV (3.3%), where the percentages are of those energies' mean size.", "method": "Plane-wave PAW DFT in our DFT code. rev-vdW-DF2 made the structures and vibrations, from starts that learned potentials proposed, and r²SCAN+rVV10, optB88-vdW and RPBE are single points on those structures. optB88-vdW is close kin to rev-vdW-DF2, so their agreement shows little. RPBE has no dispersion, so it binds large fragments too weakly, to the slab and to each other. A star marks what is adsorbed. Energies are electronic, with no zero-point energy unless they say so. PET-MAD ran with D3 dispersion. The slab is Ru100, with its lowest 50 atoms held, in a cell of 1.59 nm² by 27.5 Å, with a dipole correction. Its k-mesh is 2×2 shifted for structures and 3×3 shifted for energies, which are extrapolated from a Gaussian smearing of 0.2 eV. Each energy had a search for lower electronic states. rev-vdW-DF2's also tested for a magnet, and the other methods have spin only where it found one. In a bond or a structure the slab's atoms are marked (s) and the layer's (l), and z is from the slab's highest atom under the layer alone. Atoms count as bonded within 1.22 times the sum of their covalent radii plus 0.1 Å, and hollows of different stacking aren't told apart. Wavenumbers are with the slab held still, so by the reduced mass the stretch of a bond to one of its atoms is too low, by up to about half where that atom is much the lighter. The layer is held still too, so the stretch of a heavy atom's bond to one of its light atoms can be several times too low. The layer's copies are spectators, and whatever the equation names is added to them. Every structure has that same count, which stay whole on the slab but are arranged anew, and its energy is taken against the layer alone, as its own search arranged it, which needn't be the lowest way. What is added can squeeze the spectators into the rest of a small cell, which can cost more than on a wide face at this coverage. Only a metal atom that is added, bare or in a complex, may bond to spectators, and not if one of its ligands is their like. Any other bond to one counts as another species, and so as another step. Whether such a layer would form, or last at a process's temperature, isn't tested here. Each reactant and product is at its lowest found, in a cell of its own with the whole layer. But Ru(cymene)(chd)* was sought by landing the free molecule, so a lower form may lie behind a barrier. A path may pass through such a form, and the values still count from the given one.", "the_layer_alone_in_rev-vdW-DF2": {"copies_by_their_bonds": {"H to 3 Ru": 8}}, "search": "The learned potential PET-MAD began 18 scans and 40 guesses with the bonds half made, tried tops in 64 further arrangements of the spectators, and refined the lowest. DFT tried 3 of its lowest paths, and a lower one may exist. Moves between sites, of the spectators too, are taken to be faster than the step.", "known_errors": ["Against 15 barriers of small molecules on Ru, Rh, Ir and NiAl, derived from measurements (three are those of functionals that match molecular beams, one of them RPBE), the mean absolute error was 0.41 eV (46% of the mean size) in rev-vdW-DF2, 0.50 (55%) in r²SCAN+rVV10, 0.35 (39%) in optB88-vdW and 0.16 (18%) in RPBE. On average rev-vdW-DF2 put the 7 from the gas 0.56 eV (77%) too low, the 5 splittings on the surface 0.29 eV (31%) too low and the 3 recombinations 0.28 eV (22%) too high. In rev-vdW-DF2, 29 differences between them of over 0.2 eV (0.87 on average) were 58% off, and 86% had the right sign. So rev-vdW-DF2 missed our pass mark (0.2 eV and 25%, with differences under 50% off and 85% right in sign). RPBE met it. Trends between faces are barely tested. No measured case had a halogen, a precursor or a large ligand, or was on Mo or a silicide.", "In all 26 whole reactions that were checked against tabulated enthalpies (of metal halides, carbonyls and RuO₄), all four methods put the way from the gaseous precursor to the film too far uphill, by a mean 1.6 to 1.9 eV a molecule (47% to 57% of the mean size). Their spread doesn't show this error, and how it's shared among the steps is unknown.", "That check is of clean faces. Among spectators only two values were checked, water's binding among O on Ru and CO's barrier to burning among O on Rh (with 0.44 of a layer, against the measured 0.5), and the mean absolute error was 0.18 eV (20% of the mean size) in rev-vdW-DF2, 0.33 (37%) in r²SCAN+rVV10, 0.18 (21%) in optB88-vdW and 0.27 (30%) in RPBE. These are too few for a pass.", "A lower arrangement may exist. A fragment that is no step's reactant has seldom had such a start.", "Of 161 random states and tops on covered faces, a search twice as long from another seed found one lower by over 0.1 eV for 29 (18%), by 1.12 eV at most, and only a higher one for 25. It found one for 1 of the 2 that had none.", "In 14 random cases with no spin in the narrower cells, VASP's r²SCAN+rVV10 gave the saddles' heights over their two ends within 0.008 eV of this program's on average (1.0% of their mean size), and 0.04 eV at worst."], "outcome": "The top is a saddle that was converged on DFT's forces, with a negative curvature along its mode. DFT relaxations from its two sides gave the structures before and after it. Those could stop at 0.05 eV/Å, so either may be a shelf and no true minimum.", "top_above_the_reactants_eV": {"covered": {"rev-vdW-DF2": 0.34, "r²SCAN+rVV10": 0.36, "optB88-vdW": 0.42, "RPBE": 0.4, "range": "0.08 eV, 21% of their mean size (0.08 eV without RPBE)"}, "clean": {"rev-vdW-DF2": 0.35, "r²SCAN+rVV10": 0.37, "optB88-vdW": 0.42, "RPBE": 0.42}}, "top_above_the_free_molecule_eV": {"covered": {"rev-vdW-DF2": -1.38, "r²SCAN+rVV10": -1.85, "optB88-vdW": -1.25, "RPBE": 1.58, "range": "3.43 eV, 226% of their mean size (0.60 eV without RPBE)", "signs": "differ, but only by RPBE's"}, "clean": {"rev-vdW-DF2": -1.49, "r²SCAN+rVV10": -1.97, "optB88-vdW": -1.34, "RPBE": 1.45}}, "rise_of_the_top_from_the_clean_face_eV": {"rev-vdW-DF2": 0.11, "r²SCAN+rVV10": 0.12, "optB88-vdW": 0.09, "RPBE": 0.13, "range": "0.04 eV, 36% of their mean size (0.03 eV without RPBE)", "signs": "agree"}, "rates": {"about": "By transition-state theory, at kT/h over the highest in free energy of the top and the two sides, with no tunnelling, diffusion or count of equivalent paths. Where two fragments meet, a constant is per site, and is to be multiplied by both coverages. The adsorbate's atoms vibrate harmonically on a rigid slab, with imaginary modes and those under 50 cm⁻¹ raised to that, which understates the entropy of what is loosely bound. They leave out the layer's own vibrations and the entropy of its arrangements. The products apart have no energy here, so no rise to them is counted.", "°C": [200, 300, 400], "forward": {"rev-vdW-DF2_zero_point_change_to_the_top_eV": -0.12, "rev-vdW-DF2_prefactor_over_the_top_at_300_°C_per_s": "9.9e+12", "log10_rate_constant_per_s": {"rev-vdW-DF2": [10.6, 11.1, 11.4], "r²SCAN+rVV10": [10.4, 10.9, 11.3], "optB88-vdW": [9.7, 10.4, 10.8], "RPBE": [9.9, 10.5, 10.9], "range": [0.9, 0.7, 0.6], "range_without_RPBE": [0.9, 0.7, 0.6]}}, "from_the_gas": {"about": "Of an ideal gas that is trapped at every collision, and then either leaves or takes this step, on 15 sites a nm². It assumes a free way to where the path begins, which may be a ready hole in the layer, so the real chance may be orders of magnitude lower.", "collisions_per_site_and_s_at_10_Pa": [4500.0, 4100.0, 3800.0], "log10_chance_per_collision_if_the_way_in_is_free": {"rev-vdW-DF2": [0.0, 0.0, 0.0], "r²SCAN+rVV10": [0.0, 0.0, 0.0], "optB88-vdW": [0.0, 0.0, 0.0], "RPBE": [-20.8, -18.1, -16.1], "range": [20.8, 18.1, 16.1], "range_without_RPBE": [0.0, 0.0, 0.0]}}}, "in_rev-vdW-DF2": {"apart": {"Ru(cymene)(chd)*": "C to 1 Ru (×3); H to 1 Ru", "H*": "H to 3 Ru"}, "along_the_path": {"before": {"eV_against_the_top_on_the_structures_mesh": -0.15, "parting_C2–H5_Å": 1.14, "bonded": "H to 1 Ru (×2); C to 1 Ru (×4)"}, "top": {"eV_against_the_top_on_the_structures_mesh": 0.0, "parting_C2–H5_Å": 1.41, "bonded": "C to 1 Ru (×4); H to 1 Ru"}, "after": {"eV_against_the_top_on_the_structures_mesh": -0.64, "parting_C2–H5_Å": 2.34, "bonded": "C to 1 Ru (×5); H to 3 Ru"}}, "at_the_top": {"bonds_to_the_slab_Å": {"C2–Ru(s)": [2.32], "H5–Ru(s)": [1.7], "C7–Ru(s)": [2.27], "C11–Ru(s)": [2.44], "C24–Ru(s)": [2.24]}, "own_bonds_Å": {"Ru1–C6": 2.29, "C2–C6": 1.48, "Ru1–C7": 2.27, "C6–C7": 1.47, "Ru1–C9": 2.24, "C7–C9": 1.45, "Ru1–C11": 2.31, "C9–C11": 1.45, "C11–C12": 1.53, "C12–C14": 1.53, "C12–C18": 1.53, "Ru1–C22": 2.25, "C11–C22": 1.46, "Ru1–C24": 2.29, "C6–C24": 1.47, "C22–C24": 1.47, "Ru1–C26": 2.14, "Ru1–C28": 2.13, "C26–C28": 1.43, "Ru1–C30": 2.15, "C28–C30": 1.44, "C30–C32": 1.52, "C32–C35": 1.54, "Ru1–C38": 2.16, "C26–C38": 1.43, "C35–C38": 1.52}, "bader_charge_e": -0.14, "bader_charges_e": {"Ru1": 0.63, "C2": -0.1, "C6": -0.1, "C7": -0.19, "C9": -0.12, "C11": -0.12, "C12": 0.07, "C14": 0.02, "C18": 0.02, "C22": -0.16, "C24": -0.19, "C26": -0.1, "C28": -0.11, "C30": -0.1, "C32": 0.06, "C35": 0.06, "C38": -0.11}, "work_function_eV": {"the_layer_alone": 5.3, "with_it": 4.02}, "wavenumbers_cm-1": "790i 30 42 49 58 72 89 92 94 124 134 138 169 177 183 212 222 258 272 299 306 336 349 374 388 402 423 426 442 454 474 514 540 557 579 593 612 652 728 764 782 787 813 829 833 842 844 849 862 863 878 889 917 932 946 983 989 996 1006 1008 1052 1064 1094 1096 1099 1114 1117 1125 1154 1162 1175 1188 1219 1231 1242 1243 1275 1290 1298 1311 1342 1353 1361 1380 1383 1395 1404 1411 1416 1422 1434 1438 1440 1451 1459 1771 2551 2897 2904 2910 2941 2946 2963 2966 2980 3003 3015 3015 3021 3022 3032 3045 3052 3064 3065 3077 3077", "to_the_nearest_spectators_Å": ["H13–H(l) 2.29", "H25–H(l) 2.74", "H23–H(l) 2.82"], "structure_Å": "Ru1 0.00 0.00 4.02; C2 0.32 -2.79 2.34; H3 1.26 -3.02 2.84; H4 -0.53 -3.24 2.87; H5 0.51 -3.86 1.43; C6 0.15 -1.33 2.17; C7 -1.19 -0.74 2.24; H8 -2.03 -1.40 2.49; C9 -1.37 0.69 2.40; H10 -2.39 1.05 2.57; C11 -0.27 1.63 2.41; C12 -0.49 3.07 2.88; H13 -0.69 3.69 1.96; C14 0.74 3.71 3.51; H15 0.51 4.75 3.79; H16 1.59 3.75 2.80; H17 1.06 3.16 4.41; C18 -1.75 3.25 3.74; H19 -1.72 2.62 4.63; H20 -2.67 3.03 3.18; H21 -1.82 4.31 4.05; C22 1.06 1.03 2.33; H23 1.94 1.65 2.54; C24 1.29 -0.42 2.18; H25 2.27 -0.80 2.48; C26 -0.03 0.81 6.01; H27 -0.35 1.84 6.20; C28 -0.97 -0.26 5.90; H29 -2.04 -0.09 6.02; C30 -0.39 -1.51 5.50; H31 -1.09 -2.30 5.23; C32 0.92 -1.98 6.12; H33 0.73 -2.38 7.14; H34 1.31 -2.83 5.54; C35 1.94 -0.83 6.16; H36 2.82 -1.07 5.53; H37 2.34 -0.68 7.18; C38 1.32 0.46 5.67; H39 2.03 1.29 5.54; Ru(s) 0.18 -2.96 0.03; Ru(s) -1.25 -0.59 -0.02; Ru(s) 0.18 1.77 0.02; Ru(s) 1.52 -0.58 -0.04; H(l) -1.19 5.73 1.04; H(l) 4.22 -2.13 1.09; H(l) 4.25 0.98 1.06"}}, "notes": ["In RPBE the reactant lies above the free molecule at this structure, so barriers and rates from that state mean little there."], "doubts": ["The barrier to getting through the layer from the gas has no estimate here, and may be what limits this step."], "run_times": ["a search for a fragment's layers with the learned potential PET-MAD (138 atoms): 2,236 s on 16 vCPUs (AMD EPYC).", "anneals by molecular dynamics, and relaxations with a learned potential, and not DFT (108 atoms): 97 s on one shared H100.", "relaxations with a learned potential, and not DFT (108 atoms): 1 s on one shared H100.", "rev-vdW-DF2 relaxation of a slab in our DFT code, 5 runs (108 atoms): 61 to 364 s each on 16 vCPUs (AMD EPYC, Intel Xeon).", "rev-vdW-DF2 single point on a slab in our DFT code, with a search for lower electronic states, 3 runs (108 atoms): 52 to 972 s each on 16 vCPUs (AMD EPYC).", "a search for a fragment's poses with the learned potential PET-MAD (139 atoms): 688 s on 16 vCPUs (AMD EPYC).", "a search for a step's saddles with the learned potential PET-MAD, 2 runs (139 to 147 atoms): 1,755 to 1,917 s each on 16 vCPUs (AMD EPYC).", "a search for a fragment's poses among spectators with the learned potential PET-MAD (147 atoms): 627 s on 16 vCPUs (Intel Xeon).", "rev-vdW-DF2 search for a saddle and its ends in our DFT code, with the learned potential PET-MAD choosing the steps (147 atoms): 4,244 s on 16 vCPUs (Intel Xeon).", "r²SCAN+rVV10 single point on a slab in our DFT code, with a search for lower electronic states, 2 runs (108 to 147 atoms): 410 to 416 s each on 16 vCPUs (AMD EPYC).", "optB88-vdW single point on a slab in our DFT code, with a search for lower electronic states, 2 runs (108 to 147 atoms): 87 to 179 s each on 16 vCPUs (AMD EPYC).", "RPBE single point on a slab in our DFT code, with a search for lower electronic states, 2 runs (108 to 147 atoms): 66 to 205 s each on 16 vCPUs (AMD EPYC).", "a run of our DFT code that needed more memory (147 atoms): 966 s on 16 vCPUs (AMD EPYC).", "rev-vdW-DF2 single point on a slab in our DFT code, with a search for lower electronic states (147 atoms): 731 s on 32 vCPUs (Intel Xeon).", "rev-vdW-DF2 force constants of an adsorbate by finite differences in our DFT code, 7 runs (147 atoms): 1,206 to 4,422 s each on 16 vCPUs (AMD EPYC, Intel Xeon)."]}